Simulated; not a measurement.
{"formula": "LiH2SI", "space_group": "Pmma", "property": "electric field gradients and quadrupole couplings", "method": {"name": "r²SCAN+rVV10", "program": "dft", "known_error": "In our tests on 74 crystals, 83 quadrupole couplings of various elements lay typically 10% from the measured ones, and within 25% four times in five, though small ones can be far off."}, "notes": ["The gradients are for atoms at rest. Vzz is the tensor's principal value of largest size. A coupling is the size of eQVzz/h, for the isotope's tabulated quadrupole moment Q (Stone, IAEA, INDC(NDS)-0833, 2021).", "Spin–orbit coupling is left out, which can move the gradients at and beside I. In our tests it moved some heavy elements' by next to nothing, and Bi's in Bi₂Se₃ by over half.", "Our tests had no ²H.", "The remaining notes are on the crystal's structure and ground state.", "The gap in r²SCAN+rVV10 is typically 20 to 30% too narrow, by our tests.", "With spin–orbit coupling a gap in r²SCAN+rVV10 is usually too narrow, so it needn't be nearer the real one than the gap without."], "structure": {"cell": {"a": 7.11, "b": 4.274, "c": 6.415}, "sites": [["Li", "2a", 0, 0, 0], ["H", "4k", 0.25, 0.2282, 0.4374], ["S", "2e", 0.25, 0, 0.2907], ["I", "2f", 0.25, 0.5, 0.8215]], "relaxed_in": "r²SCAN+rVV10", "starting_structure": "a calculated one, made by putting other elements into a structure from the Materials Project or the Crystallography Open Database and relaxing it with the learned potential PET-OMat"}, "values": {"sites": {"Li": {"Vzz_1e21_V_per_m2": -0.046, "asymmetry": 0.4, "isotope": "7Li", "quadrupole_coupling_size_MHz": 0.044, "highest_NQR_line_MHz": 0.023}, "H": {"Vzz_1e21_V_per_m2": 1.96, "asymmetry": 0.14, "isotope": "2H", "quadrupole_coupling_size_MHz": 0.135, "highest_NQR_line_MHz": 0.106}, "S": {"Vzz_1e21_V_per_m2": -20.2, "asymmetry": 0.64, "isotope": "33S", "quadrupole_coupling_size_MHz": 33.9, "highest_NQR_line_MHz": 18.1}, "I": {"Vzz_1e21_V_per_m2": -5.23, "asymmetry": 0.19, "Vzz_axis": "along a", "isotope": "127I", "quadrupole_coupling_size_MHz": 87.1, "highest_NQR_line_MHz": 25.9}}}, "ground_state": {"method": "r²SCAN+rVV10", "program": "dft", "energy_above_hull_meV_per_atom": 7, "magnetic_order": "none"}, "notes_on_the_results": {"notes": ["By Löwdin's projections, I's p orbital along the axis of Vzz holds 1.91 electrons, and the two across it 1.87 each on average. These counts move charge from anions to cations, so they compare only between sites with like neighbours, and to about 0.03 electron. In our tests an imbalance of under 0.2 electron followed the gradient poorly."]}, "run_times": {"this_property": ["r²SCAN+rVV10 single point with electric field gradients (10 atoms, 192 k-points): 18 s on 4 vCPUs (Intel Xeon).", "r²SCAN+rVV10 single point (10 atoms, 192 k-points): 23 s on 4 vCPUs (Intel Xeon).", "Together these used 2.7 vCPU-minutes."]}}